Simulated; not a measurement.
{"formula": "Cd5(BO3)3F", "space_group": "Cm", "property": "Seebeck coefficient against doping and temperature", "of": {"carriers": "holes"}, "method": {"name": "Boltzmann equation at a constant relaxation time, on r²SCAN's bands with spin–orbit coupling", "program": "The DFT code and BoltzTraP2 26.3.1", "known_error": "In our only tests with gaps over 1 eV in r²SCAN, on three oxides and TiCoSb, whose gaps reach 2.2 eV, it fell short of all 14 measured coefficients, typically by a third."}, "notes": ["BoltzTraP2 interpolated the bands from 148 k-points that symmetry leaves distinct, and misses further points near the edges by about 1 meV.", "Each mass is that of one parabolic band with as many holes and the same conductivity or Seebeck coefficient.", "The values without an axis are for grains of all orientations side by side. In so low a symmetry the axes are the conductivity's principal ones, which are found anew at each doping and temperature.", "While one sign of carrier conducts, the coefficient depends on how the relaxation time changes with energy, and not on its length. The second set of values has scattering in proportion to the density of states, which in doped crystals missed measurements by more, nearly always falling short, and sometimes had the wrong sign.", "Doping only moves the Fermi level in the static crystal's bands, which is crude at 10²¹ per cm³. Phonon drag and polarons are left out, and whether the crystal can be so doped or so heated isn't calculated.", "The remaining notes are on the crystal's structure and ground state.", "The gap of an oxide of Zn, Cd, In or tetravalent Sn in r²SCAN is often half the real one."], "caution": "Some of these results are doubtful; see the notes after them.", "structure": {"cell": {"a": 8.039, "b": 15.888, "c": 3.431, "beta": 99.59}, "sites": [["Cd", "2a", 0, 0, 0], ["Cd", "4b", 0.1076, 0.3813, 0.2874], ["Cd", "4b", 0.2296, 0.1765, 0.6274], ["B", "2a", 0.3512, 0, 0.6775], ["B", "4b", 0.4106, 0.3032, 0.0453], ["O", "2a", 0.1794, 0, 0.5796], ["O", "4b", 0.0497, 0.1448, 0.0613], ["O", "4b", 0.2552, 0.3263, 0.8391], ["O", "4b", 0.4215, 0.2273, 0.2394], ["O", "4b", 0.4373, 0.0753, 0.7259], ["F", "2a", 0.7947, 0, 0.395]], "relaxed_in": "r²SCAN", "starting_structure": "a measured one from the Crystallography Open Database"}, "values": {"net_doping_per_cm3": [1e+18, 1e+19, 1e+20, 1e+21], "seebeck_coefficient_microvolt_per_K": {"300 K": [774, 576, 377, 176], "600 K": [823, 624, 426, 227], "900 K": [857, 659, 460, 262]}, "seebeck_coefficient_with_scattering_by_density_of_states_microvolt_per_K": {"300 K": [751, 553, 355, 162], "600 K": [826, 628, 430, 234], "900 K": [875, 676, 478, 282]}, "seebeck_coefficient_by_axis_microvolt_per_K": {"best conducting": {"300 K": [771, 573, 374, 173], "600 K": [813, 615, 416, 216], "900 K": [846, 648, 449, 251]}, "second": {"300 K": [773, 574, 376, 175], "600 K": [816, 618, 419, 219], "900 K": [851, 653, 454, 300]}, "third": {"300 K": [793, 594, 396, 200], "600 K": [871, 673, 475, 279], "900 K": [896, 698, 499, 256]}}, "conductivity_over_relaxation_time_1e18_per_ohm_m_s": {"300 K": [0.003, 0.03, 0.3, 2.7], "600 K": [0.0019, 0.019, 0.19, 1.8], "900 K": [0.0015, 0.015, 0.15, 1.4]}, "conductivity_over_relaxation_time_by_axis_1e18_per_ohm_m_s": {"best conducting": {"300 K": [0.006, 0.06, 0.59, 5.4], "600 K": [0.0037, 0.037, 0.36, 3.4], "900 K": [0.0027, 0.027, 0.27, 2.6]}, "second": {"300 K": [0.0019, 0.019, 0.19, 1.8], "600 K": [0.0012, 0.012, 0.12, 1.1], "900 K": [0.00092, 0.0092, 0.091, 0.88]}, "third": {"300 K": [0.0011, 0.011, 0.11, 1.0], "600 K": [0.00092, 0.0092, 0.091, 0.9], "900 K": [0.00089, 0.0089, 0.089, 0.87]}}, "fermi_level_below_the_valence_band_top_eV": {"300 K": [-0.18, -0.13, -0.06, 0.0], "600 K": [-0.42, -0.3, -0.18, -0.05], "900 K": [-0.66, -0.48, -0.3, -0.11]}, "conductivity_mass_in_electron_masses": {"300 K": [9.4, 9.4, 9.5, 10], "600 K": [15, 15, 15, 16], "900 K": [19, 19, 19, 20]}, "seebeck_mass_in_electron_masses": {"300 K": [8.8, 8.8, 8.7, 7.8], "600 K": [6.4, 6.4, 6.4, 6.0], "900 K": [5.6, 5.6, 5.5, 5.4]}, "highest_power_factor_over_relaxation_time_1e10_W_per_m_K2_s": {"300 K": 8.5, "600 K": 9.2, "900 K": 9.9}, "doping_at_that_power_factor_per_cm3": {"300 K": 8e+20, "600 K": 1e+21, "900 K": 1e+21}, "seebeck_coefficient_at_that_power_factor_microvolt_per_K": {"300 K": 193, "600 K": 227, "900 K": 262}, "gap_of_these_bands_eV": 2.26}, "ground_state": {"method": "r²SCAN", "program": "dft", "energy_above_hull_meV_per_atom": 1, "magnetic_order": "none"}, "notes_on_the_results": {"notes": ["The holes are so heavy that they may hop rather than move in bands, which the calculation assumes.", "The bands have a gap of 2.26 eV, against a gap of 2.26 eV without spin–orbit coupling.", "Within 0.3 eV of their top, the valence bands have maxima at a point near k = (0.08, 0.98, 0.3) (2 valleys), at a point near k = (0.6, 0, −0.27) (2 valleys, 0.11 eV lower), at a point near k = (0.2, 1, −0.07) (2 valleys, 0.13 eV lower) and at a point near k = (0.37, 0, −0.44) (2 valleys, in one spin–orbit branch, 0.29 eV lower). Here k is in the reciprocal axes of the conventional cell. Valleys with a barrier of under 15 meV between them count as one. Where the coupling parts the spins, a valley that is named for a point may lie beside it.", "The highest power factor is sought among the dopings of 10¹⁷ to 10²¹ per cm³ that give the coefficient the carriers' own sign, and leave the Fermi level within 0.5 eV of the gap. At 600 and 900 K it is still rising at one of those limits."]}, "run_times": {"this_property": ["r²SCAN+SOC single point with band energies, 3 runs (18 atoms, 48 k-points): from 31 s (bands at 42 k-points) to 37 s (bands at 82 k-points) on 16 vCPUs (AMD EPYC), summing to 1.7 min.", "BoltzTraP2, band interpolation and Boltzmann transport (18 atoms, 18 bands, 148 irreducible k-points): 8 s on 4 vCPUs (AMD EPYC).", "BoltzTraP2, band interpolation and search for valleys (18 atoms, 18 bands, 148 irreducible k-points): 4 s on 4 vCPUs (AMD EPYC).", "Together these used 29 vCPU-minutes."]}}